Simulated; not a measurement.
{"formula": "BaMg4Pd", "space_group": "Pmma", "property": "electric field gradients and quadrupole couplings", "method": {"name": "r²SCAN", "program": "our DFT code", "known_error": "In our tests on 74 crystals, 83 quadrupole couplings of various elements lay typically 10% from the measured ones, and within 25% four times in five, though small ones can be far off."}, "notes": ["The gradients are for atoms at rest. Vzz is the tensor's principal value of largest size. A coupling is the size of eQVzz/h, for the isotope's tabulated quadrupole moment Q (Stone, IAEA, INDC(NDS)-0833, 2021). A site's number counts its element's sites in the structure's order.", "The gradient at Pd is what is left of large parts that cancel. In our repeats of gradients over 0.3 × 10²¹ V/m² that passed our other checks, our DFT code's and VASP's sizes differed by over a quarter at 3 of 36 sites of Pd and 12 of 55 of Pt."], "caution": "Some of these results are doubtful; see the notes after them.", "values": {"sites": {"Ba": {"Vzz_1e21_V_per_m2": -3.75, "asymmetry": 0.31, "isotope": "137Ba", "quadrupole_coupling_size_MHz": 21.4, "highest_NQR_line_MHz": 10.9}, "Mg1": {"Vzz_1e21_V_per_m2": -2.4, "asymmetry": 0.17, "Vzz_axis": "towards a neighbouring Pd", "isotope": "25Mg", "quadrupole_coupling_size_MHz": 11.5, "highest_NQR_line_MHz": 3.44}, "Mg2": {"Vzz_1e21_V_per_m2": 0.48, "asymmetry": 0.48, "Vzz_axis": "along a", "isotope": "25Mg", "quadrupole_coupling_size_MHz": 2.3, "highest_NQR_line_MHz": 0.664}, "Mg3": {"Vzz_1e21_V_per_m2": 0.96, "asymmetry": 0.03, "Vzz_axis": "at 87° to its shortest bond (to Pd)", "isotope": "25Mg", "quadrupole_coupling_size_MHz": 4.62, "highest_NQR_line_MHz": 1.38}, "Pd": {"Vzz_1e21_V_per_m2": 4.16, "asymmetry": 0.91, "isotope": "105Pd", "quadrupole_coupling_size_MHz": 66.4, "highest_NQR_line_MHz": 17.8}}}, "structure": {"cell": {"a": 8.935, "b": 4.39, "c": 8.117}, "sites": [["Ba", "2e", 0.25, 0, 0.4144], ["Mg", "2a", 0, 0, 0], ["Mg", "2f", 0.25, 0.5, 0.0413], ["Mg", "4j", 0.0694, 0.5, 0.7308], ["Pd", "2e", 0.25, 0, 0.8203]], "relaxed_in": "r²SCAN", "starting_structure": "a calculated one from the Open Quantum Materials Database"}, "ground_state": {"method": "r²SCAN", "program": "our DFT code", "energy_above_hull_meV_per_atom": 4, "magnetic_order": "none"}, "notes_on_the_results": {"notes": ["At Ba and Pd, a coarser mesh of k-points may change the gradient by up to a quarter, or by 0.04 × 10²¹ V/m² where it is small.", "Where the asymmetry is near 1, Vzz's sign and axis say little."]}, "run_times": {"this_property": ["Our DFT code, r²SCAN single point with electric field gradients, 2 runs (12 atoms): 8 s (300 k-points) and 12 s (600 k-points) on 16 vCPUs (AMD EPYC)."]}}